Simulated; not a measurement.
{"formula": "Rb3BAs2", "space_group": "C2/c", "property": "surface energy and band edges", "of": {"face": "(1 1 0)", "termination": "As, with Rb at 0.36 Å beneath it as cut"}, "method": {"name": "r²SCAN+rVV10 on a slab", "program": "dft"}, "notes": ["The slab is bare and stoichiometric. A learned potential (PET-OMat) chose its cut and starting positions, from which r²SCAN+rVV10 relaxed it.", "The remaining notes are on the crystal's structure and ground state.", "The gap in r²SCAN+rVV10 is typically 20 to 30% too narrow, by our tests."], "caution": "Some of these results are doubtful; see the notes after them.", "structure": {"cell": {"a": 9.693, "b": 9.356, "c": 9.621, "beta": 111.25}, "sites": [["Rb", "4e", 0, 0.1502, 0.25], ["Rb", "8f", 0.2058, 0.447, 0.9833], ["B", "4e", 0, 0.7833, 0.25], ["As", "8f", 0.126, 0.2201, 0.6421]], "relaxed_in": "r²SCAN+rVV10", "starting_structure": "a calculated one from the Materials Project", "slab": {"atoms": 24, "thickness_A": 13.0, "surface_cell": {"a": 6.74, "b": 9.62, "gamma": 74.9}}}, "values": {"surface_energy_J_per_m2": null, "ionisation_energy_eV": null, "electron_affinity_eV": null}, "ground_state": {"method": "r²SCAN+rVV10", "program": "dft", "energy_above_hull_meV_per_atom": 0, "magnetic_order": "none"}, "notes_on_the_results": {"notes": ["More than 3.5 Å below the face, neighbouring atoms move 2.5 Å against each other as the slab relaxes, so it may no longer be a piece of this crystal. So its figures are unreliable, and none is given as a value.", "The cut breaks 16.0 Rb–As (3.47 to 3.94 Å) and 6.4 Rb–B (3.43 Å) bonds per nm², besides 8.0 Rb–Rb (3.61 to 4.32 Å) and 3.2 Rb–As (4.11 Å) contacts, for the two new faces together."], "on_the_method": {"known_error": "None applies, since it gives no value."}}, "run_times": {"this_property": ["The learned potential PET-OMat, first guess at the structure, which DFT may not use (12 atoms): 9 s on 4 vCPUs (AMD EPYC).", "The learned potential PET-OMat, screening and relaxations of candidate slabs, 3 runs (at most 128 atoms): from 36 s (1 face) to 6.7 min (16 faces) on 16 vCPUs (AMD EPYC), summing to 8.1 min.", "r²SCAN+rVV10 relaxation in a fixed cell, 7 runs (cell with vacuum): from 12 s (24 atoms, 6 k-points, 5 steps) to 31 s (36 atoms, 6 k-points, 4 steps) on 16 vCPUs, summing to 2.4 min.", "r²SCAN+rVV10 single point, 8 runs (cell with vacuum): from 5 s (24 atoms, 4 k-points) to 46 s (36 atoms, 9 k-points) on 16 vCPUs, summing to 2.4 min.", "r²SCAN+rVV10 single point, 5 runs: from 9 s (12 atoms, 3×3×3 k-mesh) to 34 s (24 atoms, 4 k-points, cell with vacuum) on 4 vCPUs (Intel Xeon), summing to 1.7 min.", "r²SCAN+rVV10 single point with band energies, 3 runs (36 atoms, cell with vacuum): from 23 s (6 k-points, bands at 17 k-points) to 80 s (9 k-points, bands at 17 k-points) on 16 vCPUs (AMD EPYC), summing to 2.1 min.", "r²SCAN+rVV10 single point with band energies, 2 runs (12 atoms, bands at 1 k-point): 11 s (18 k-points) and 14 s (30 k-points) on 4 vCPUs (Intel Xeon).", "HSE06 single point with band energies (12 atoms, 30 k-points, bands at 4 k-points): 11 s on 16 vCPUs (AMD EPYC).", "HSE06 single point, 3 runs (24 atoms, 4 k-points, cell with vacuum): 16 to 20 s each on 16 vCPUs (AMD EPYC), summing to 53 s.", "Together these used 4.4 vCPU-hours.", "These runs were for 4 cuts of its faces together."]}}